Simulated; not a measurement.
{"formula": "Cs2PtH6", "space_group": "Fm-3m", "property": "phonon spectrum", "method": {"name": "harmonic phonons by finite displacements in r²SCAN", "program": "The DFT code for the forces and phonopy 4.13 for the interpolation, with our own scripts for the force constants and sums", "known_error": "In our tests of r²SCAN on insulators without moments, the highest optical frequency at Γ, without any longitudinal shift, was typically 1.3% from the measured one (91 crystals) and the entropy at 298 K 1.2% (62), with nine in ten within about 6 and 4%, but one soft polar mode was 30% too low."}, "notes": ["The force constants are from frozen waves at 8 distinct wavevectors, on a superlattice that is at least 25 Å across.", "The LO–TO splitting is from Born charges and ε∞ found by perturbation theory with r²SCAN.", "The sums over the modes are given whether or not the crystal survives to each temperature, and leave out anharmonicity and thermal expansion.", "An instability between the calculated wavevectors could be missed, as could a weak one to a uniform strain.", "The Debye temperature is that of a Debye spectrum with the same mean frequency, and can lie far from the usual one, which rests on the sound waves.", "The dispersion's lines are in the reciprocal axes of the conventional cell, and run from Γ up to the wave that doubles the primitive cell. At ζ = 0 the longitudinal modes have their shift for that direction.", "The values leave out spin–orbit coupling.", "The remaining notes are on the crystal's structure and ground state.", "The gap in r²SCAN is typically 20 to 30% too narrow, by our tests.", "With spin–orbit coupling a gap in r²SCAN is usually too narrow, so it needn't be nearer the real one than the gap without."], "values": {"has_imaginary_modes": false, "highest_frequency_cm-1": 2127, "optical_frequencies_at_gamma_cm-1": [58, 58, 58, 74, 74, 74, 342, 342, 342, 797, 797, 797, 828, 828, 828, 877, 877, 877, 1709, 1709, 1709, 2119, 2119, 2125], "frequencies_at_zone_boundary_cm-1": {"L": [27, 27, 54, 54, 58, 66, 72, 72, 72, 342, 344, 344, 797, 797, 800, 828, 828, 828, 877, 877, 879, 1697, 1697, 1763, 2119, 2119, 2126], "X": [40, 40, 46, 46, 47, 72, 72, 73, 74, 343, 343, 346, 798, 798, 799, 828, 828, 829, 878, 878, 878, 1704, 1704, 1739, 2119, 2120, 2127]}, "dispersion_cm-1": {"(ζ, 0, 0)": {"ζ = 0": [0, 0, 0, 58, 58, 58, 74, 74, 101, 342, 342, 342, 797, 797, 797, 828, 828, 828, 877, 877, 879, 1709, 1709, 1770, 2119, 2119, 2125], "ζ = 1/2": [22, 22, 40, 53, 56, 56, 72, 72, 94, 342, 342, 344, 798, 798, 798, 828, 828, 828, 877, 877, 879, 1707, 1707, 1757, 2119, 2120, 2126], "ζ = 1": [40, 40, 46, 46, 47, 72, 72, 73, 74, 343, 343, 346, 798, 798, 799, 828, 828, 829, 878, 878, 878, 1704, 1704, 1739, 2119, 2120, 2127]}, "(ζ, ζ, 0)": {"ζ = 0": [0, 0, 0, 58, 58, 58, 74, 74, 101, 342, 342, 342, 797, 797, 797, 828, 828, 828, 877, 877, 879, 1709, 1709, 1770, 2119, 2119, 2125], "ζ = 1/2": [27, 35, 50, 52, 53, 61, 70, 72, 83, 342, 343, 344, 797, 798, 799, 828, 828, 828, 877, 878, 879, 1697, 1714, 1750, 2119, 2119, 2126], "ζ = 1": [40, 40, 46, 46, 47, 72, 72, 73, 74, 343, 343, 346, 798, 798, 799, 828, 828, 829, 878, 878, 878, 1704, 1704, 1739, 2119, 2120, 2127]}, "(ζ, ζ, ζ)": {"ζ = 0": [0, 0, 0, 58, 58, 58, 74, 74, 101, 342, 342, 342, 797, 797, 797, 828, 828, 828, 877, 877, 879, 1709, 1709, 1770, 2119, 2119, 2125], "ζ = 1/4": [17, 17, 36, 57, 57, 58, 73, 73, 93, 342, 343, 343, 797, 797, 798, 828, 828, 828, 877, 877, 879, 1703, 1703, 1767, 2119, 2119, 2126], "ζ = 1/2": [27, 27, 54, 54, 58, 66, 72, 72, 72, 342, 344, 344, 797, 797, 800, 828, 828, 828, 877, 877, 879, 1697, 1697, 1763, 2119, 2119, 2126]}}, "density_of_states": {"bin_width_cm-1": 200, "percent_of_modes": [33, 11, 0, 11, 22, 0, 0, 0, 11, 0, 11]}, "mean_frequency_cm-1": 762, "mean_frequency_by_element_cm-1": {"Cs": 54, "Pt": 89, "H": 1110}, "debye_temperature_of_the_mean_frequency_K": 1461, "widest_gap_cm-1": 818, "branch_groups": [{"branches": 9, "range_cm-1": [0, 101], "kinetic_energy_percent": {"Cs": 67, "Pt": 32}}, {"branches": 3, "range_cm-1": [342, 346], "kinetic_energy_percent": {"H": 100}}, {"branches": 3, "range_cm-1": [797, 800], "kinetic_energy_percent": {"H": 100}}, {"branches": 3, "range_cm-1": [828, 829], "kinetic_energy_percent": {"H": 100}}, {"branches": 3, "range_cm-1": [877, 879], "kinetic_energy_percent": {"H": 99}}, {"branches": 3, "range_cm-1": [1697, 1770], "kinetic_energy_percent": {"H": 99}}, {"branches": 3, "range_cm-1": [2118, 2127], "kinetic_energy_percent": {"H": 100}}], "zero_point_energy_meV_per_atom": 141.7, "vibrational_free_energy_meV_per_atom": {"50 K": 140, "100 K": 136, "200 K": 121, "298 K": 101, "600 K": 13, "1000 K": -147}, "vibrational_entropy_J_per_K_mol_atoms": {"50 K": 5.8, "100 K": 11.1, "200 K": 17.5, "298 K": 22.2, "600 K": 33.1, "1000 K": 43.3}, "isochoric_heat_capacity_J_per_K_mol_atoms": {"50 K": 6.7, "100 K": 8.3, "200 K": 10.7, "298 K": 13.0, "600 K": 18.2, "1000 K": 21.5}, "isochoric_specific_heat_at_298_K_J_per_g_K": 0.251, "mean_on_site_force_constant_N_per_m": {"Cs": 26, "Pt": 541, "H": 95}, "rms_displacement_along_one_axis_at_298_K_Å": {"Cs": 0.177, "Pt": 0.155, "H": 0.22}, "rms_displacement_along_one_axis_at_0_K_Å": {"Cs": 0.052, "Pt": 0.042, "H": 0.151}}, "structure": {"cell": {"a": 8.978}, "sites": [["Cs", "8c", 0.25, 0.25, 0.25], ["Pt", "4a", 0, 0, 0], ["H", "24e", 0.1828, 0, 0]], "relaxed_in": "r²SCAN", "starting_structure": "a calculated one from the Materials Project"}, "ground_state": {"method": "r²SCAN", "program": "dft", "energy_above_hull_meV_per_atom": 0, "magnetic_order": "none"}, "notes_on_the_results": {"notes": ["The optical frequencies at Γ are without the shift of the longitudinal modes, which takes none above the highest.", "The zone's boundary is listed only where a wave doubles the cell. The softest mode there has 52% of its kinetic energy on Cs and 46% on Pt, and moves the atoms mostly across the wavevector."]}, "run_times": {"this_property": ["r²SCAN single point, 12 runs: from 7 s (9 atoms, 4×4×4 k-mesh) to 27 s (18 atoms, 32 k-points) on 4 vCPUs (AMD EPYC), summing to 3.4 min.", "r²SCAN single point, 24 runs (36 atoms, 16 k-points): 7 to 16 s each on 16 vCPUs (AMD EPYC), summing to 4.5 min.", "r²SCAN DFPT permittivity and Born charges with their ground state (9 atoms, 4×4×4 k-mesh, further k-points of its own for the field's response): 13 s on 4 vCPUs (AMD EPYC).", "phonopy, phonon spectrum and thermal properties from given force constants (9 atoms): 3 s on 4 vCPUs (AMD EPYC).", "phonopy, phonon density of states from given force constants (9 atoms): 3 s on 4 vCPUs (AMD EPYC).", "phonopy, phonon dispersion from given force constants (9 atoms): 2 s on 4 vCPUs (AMD EPYC).", "Together these used 86 vCPU-minutes."]}}